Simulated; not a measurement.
{"material": "AlN with Sc on 33.3% of the cation sites, as a (0001) film at 0% biaxial strain", "series": ["AlN with n Sc on cation sites, in a cell of 48 formula units, as a film at 0% strain: the number n changes", "AlN with 16 X on cation sites, in a cell of 48 formula units, as a film at 0% strain: the element X changes", "AlN with 16 Sc on cation sites, in a cell of 48 formula units, as a film: the strain changes"], "method": "Plane-wave PAW DFT in our DFT code, with static nuclei, in a neutral periodic cell of 48 formula units, Al32Sc16N48. Structures were searched with the learned potential PET-MAD, which also proposed the steps, and relaxed on r²SCAN+rVV10's forces at the k-point (¼, ¼, ¼). Values in r²SCAN, PBEsol and LDA are each relaxed again in that functional, on its own lattice, and HSE06's are single points on the r²SCAN+rVV10 structures. Energies, gaps and charges are taken on four k-points that include Γ, after a search for lower electronic states, which also tries spin in the main method, and in the others if the gap is narrow. A gap is between the last filled and the first empty level there, a defect's included. The smooth cutoff is centred at 570 eV, or 510 eV in HSE06. The film is a bulk cell with no surfaces, whose plane is held at this strain from the same composition's stress-free wurtzite phase (positive is tensile). Its height is free. The cations are in one fixed quasi-random arrangement. Coordinations are Hoppe's effective ones, with their weighted bond lengths. The dopants' and vacancies' sites aren't searched again in the reversed state, so it can differ in energy. Uniform reversal is a climbing elastic band on which the columns of atoms along c are held in step. The atoms are otherwise free. A barrier is its top over the starting state. That top wasn't tested for a second unstable direction, so a lower way may lie beside it. The polarisation is half the charge that a reversal moves along c, by Berry phases. Those phases, and the images' and the reversed state's energies, are at (¼, ¼, ¼). The steepest slope is the field along c at which the band's own path would run downhill throughout. Nothing is relaxed in a field, so it only estimates the intrinsic coercive field. Real films switch by nuclei and moving walls, at lower fields. The free path holds no atoms, and its barrier depends on the cell's size. It was searched with PET-MAD, on which its way between the saddles rests. The other methods have only the saddle that is highest in the main one.", "known_errors": ["The checks against measurements give mean differences, for r²SCAN+rVV10 unless another method is named. Our marks were set beforehand. A value's is in brackets, and changes between compositions or stresses have to be within 50% of their size, with 80% going the right way.", "The polarisation, against the remanent one of AlScN, AlBN, AlYN, AlGdN, GaScN and ZnMgO films: 7% off on 15 values (mark 10%); the changes are 37% off; 6 of 6 go the right way. This met our marks.", "The steepest slope of a uniform reversal's energy against its polarisation, in stress-free cells, against alloy films' coercive fields: 4.0 times as large on 9 values (mark 50%). This missed our marks. In clamped AlScN it's 6 times. Films switch by nuclei and moving walls.", "That slope's relative changes, against those of coercive fields: the changes are 39% off; 12 of 14 go the right way. This met our marks.", "Barriers have no measured values. Other dopants weren't checked, nor the effects of vacancies.", "VASP's r²SCAN+rVV10 differs by 1% on 6 barriers (of 228 meV per formula unit on average).", "In undoped crystals, on 24 barriers (of 409 meV per formula unit on average), the differences from the RPA are 3% for r²SCAN+rVV10, 4% for r²SCAN, 8% for PBEsol, 4% for LDA and 2% for HSE06.", "The free path is searched twice, the second time harder, and the lower sound one is kept. ", "Our DFT code warns that the Berry phases' mesh is coarse, but 2×2×4 k-points changed 7 polarisations by 0.2% at most.", "Another quasi-random arrangement of the dopants changed 12 uniform barriers by 4% on average, and 19 meV per formula unit at most."], "starting_state": {"r²SCAN+rVV10": {"a_A": 3.262, "c_A": 4.996, "c_over_a": 1.532, "mean_u": 0.3949, "least_and_most_buckling_of_a_column_A": [0.34, 0.62], "volume_per_cation_site_A3": 23.01, "by_element": {"Al": {"coordination": 4.0, "bond_A": 1.907, "bader_charge_e": 2.49}, "Sc": {"coordination": 4.0, "bond_A": 2.074, "bader_charge_e": 1.88}, "N": {"coordination": 3.8, "bond_A": 1.945, "bader_charge_e": -2.29}}, "mean_stress_in_the_plane_GPa": 0.0}, "gap_eV": {"r²SCAN+rVV10": 3.7, "HSE06": 4.58}}, "uniform_reversal": {"by the layered hexagonal structure": {"motion": "Each buckled layer flattens, and buckles the other way.", "barrier_meV_per_formula_unit": {"r²SCAN+rVV10": 228.8, "r²SCAN": 240.8, "PBEsol": 185.4, "LDA": 176.7, "HSE06": 227.4}, "polarisation_uC_per_cm2": {"r²SCAN+rVV10": 110.5, "r²SCAN": 111.3, "PBEsol": 108.4, "LDA": 108.6}, "steepest_slope_as_a_field_there_and_back_MV_per_cm": {"r²SCAN+rVV10": [22.5, 22.4], "r²SCAN": [23.3, 23.2], "PBEsol": [18.9, 18.8], "LDA": [18.7, 18.6]}, "reversed_state's_energy_meV_per_formula_unit": {"r²SCAN+rVV10": 1.3, "r²SCAN": 1.3, "PBEsol": 1.3, "LDA": 1.3}, "r²SCAN+rVV10": {"anions'_mean_travel_against_the_cations_A": 1.051, "effective_charge_of_an_anion_over_that_travel_e": -3.02, "images": {"charge_switched_uC_per_cm2": [0.0, 7.6, 18.3, 32.9, 52.0, 78.5, 110.6, 143.3, 170.2, 188.8, 202.9, 213.4, 221.0], "energy_meV_per_formula_unit": [0.0, 10.4, 41.3, 88.6, 144.1, 201.7, 228.3, 200.8, 141.8, 87.4, 42.3, 11.7, 1.3], "largest_force_left_eV_per_A": 0.02}}, "top": {"r²SCAN+rVV10": {"a_A": 3.262, "c_A": 4.481, "c_over_a": 1.374, "mean_u": 0.5002, "least_and_most_buckling_of_a_column_A": [-0.01, 0.01], "volume_per_cation_site_A3": 20.64, "by_element": {"Al": {"coordination": 3.6, "bond_A": 1.861, "bader_charge_e": 2.52}, "Sc": {"bond_A": 2.043, "bader_charge_e": 1.85}, "N": {"coordination": 3.6, "bond_A": 1.909, "bader_charge_e": -2.29}}, "mean_stress_in_the_plane_GPa": -25.7}, "gap_eV": {"r²SCAN+rVV10": 1.72, "HSE06": 2.49}}}}, "lowest_free_path_found": {"search": "PET-MAD relaxed 10 paths, towards 1 reversed state. The one that was kept, by its r²SCAN+rVV10 top, began as the route by the layered hexagonal structure, taken by single columns. It has 19 high summits in PET-MAD, of which r²SCAN+rVV10 refined 1.", "barrier_meV_per_formula_unit": {"r²SCAN+rVV10": 61.9, "r²SCAN": 59.3, "PBEsol": 59.9, "LDA": 61.2, "HSE06": 58.3}, "r²SCAN+rVV10": {"barrier_eV_per_cell": 2.97, "barrier_over_the_lowest_uniform_one": 0.27, "columns_at_the_top": {"under a fifth of the way": 13, "on their way": 1, "over four fifths of the way": 10}}, "top": {"r²SCAN+rVV10": {"a_A": 3.262, "c_A": 5.031, "c_over_a": 1.543, "mean_u": 0.4873, "least_and_most_buckling_of_a_column_A": [-0.63, 0.63], "volume_per_cation_site_A3": 23.17, "by_element": {"Al": {"coordination": 3.9, "bond_A": 1.894, "bader_charge_e": 2.5}, "Sc": {"coordination": 4.0, "bond_A": 2.077, "bader_charge_e": 1.89}, "N": {"coordination": 3.7, "bond_A": 1.935, "bader_charge_e": -2.29}}, "mean_stress_in_the_plane_GPa": -1.9}, "gap_eV": {"r²SCAN+rVV10": 3.39, "HSE06": 4.22}}}, "changes": {"from": "AlN with Sc on 33.3% of the cation sites, stress-free", "the barrier to uniform reversal by the layered hexagonal structure, in meV per formula unit": {"r²SCAN+rVV10": 147.0, "r²SCAN": 149.6, "PBEsol": 132.7, "LDA": 130.7, "HSE06": 147.1, "methods_agree_on_the_sign": "yes"}, "the barrier on the lowest free path found, in meV per formula unit": {"r²SCAN+rVV10": 1.9, "r²SCAN": 1.2, "PBEsol": 3.0, "HSE06": 1.4, "methods_agree_on_the_sign": "too close to tell"}, "the polarisation that reverses by the layered hexagonal structure, in μC/cm²": {"r²SCAN+rVV10": 0.0, "r²SCAN": 0.0, "PBEsol": 0.0, "LDA": 0.0, "methods_agree_on_the_sign": "too close to tell"}}, "r²SCAN+rVV10_structure_at_the_top_by_the_layered_hexagonal_structure": {"cell_A": [[9.785, 0.0, 0.0], [0.0, 11.298, 0.0], [0.0, 0.0, 8.962]], "fractional_positions": {"Al": "0.0000 0.0150 0.9723; 0.1611 0.2496 0.9706; 0.9975 0.1628 0.2317; 0.9937 0.0065 0.4749; 0.1585 0.2485 0.4759; 0.9928 0.1695 0.7156; 0.1568 0.4155 0.7181; 0.9973 0.6746 0.2261; 0.1618 0.9255 0.2270; 0.9912 0.4996 0.4746; 0.9935 0.6674 0.7181; 0.1598 0.9225 0.7201; 0.3316 0.1660 0.2253; 0.5020 0.4077 0.2299; 0.5058 0.2461 0.4753; 0.3348 0.4957 0.9728; 0.5037 0.7404 0.9681; 0.5049 0.9185 0.2284; 0.5097 0.7493 0.4792; 0.5082 0.9131 0.7195; 0.8348 0.2488 0.9715; 0.6679 0.1615 0.2305; 0.6725 0.9983 0.4756; 0.8300 0.2478 0.4761; 0.6733 0.1622 0.7196; 0.8345 0.4139 0.7189; 0.6659 0.4986 0.9723; 0.8378 0.9234 0.2289; 0.6723 0.4997 0.4763; 0.8311 0.7543 0.4754; 0.6760 0.6680 0.7201; 0.8385 0.9206 0.7181", "Sc": "0.1624 0.4106 0.2251; 0.9973 0.4967 0.9679; 0.1646 0.7573 0.9730; 0.1582 0.7546 0.4734; 0.3358 0.9964 0.9747; 0.5032 0.2515 0.9784; 0.3391 0.0003 0.4729; 0.3276 0.1684 0.7229; 0.5086 0.4164 0.7218; 0.3358 0.6670 0.2236; 0.3337 0.4920 0.4744; 0.3341 0.6690 0.7234; 0.6698 0.9983 0.9729; 0.8303 0.4101 0.2269; 0.8308 0.7573 0.9707; 0.6702 0.6662 0.2272", "N": "0.9987 0.0037 0.2281; 0.1632 0.2337 0.2284; 0.9943 0.1682 0.4762; 0.1478 0.4112 0.4726; 0.9988 0.0072 0.7193; 0.1486 0.2554 0.7187; 0.9979 0.1750 0.9714; 0.1767 0.4100 0.9719; 0.9958 0.5150 0.2242; 0.1565 0.7614 0.2248; 0.9840 0.6609 0.4783; 0.1543 0.9298 0.4726; 0.9961 0.5012 0.7201; 0.1517 0.7588 0.7216; 0.9978 0.6672 0.9671; 0.1530 0.9310 0.9747; 0.3373 0.9999 0.2263; 0.5011 0.2431 0.2291; 0.3321 0.1810 0.4744; 0.5169 0.4079 0.4764; 0.3359 0.9859 0.7220; 0.5131 0.2403 0.7233; 0.3214 0.1718 0.9741; 0.5012 0.4265 0.9737; 0.3433 0.4887 0.2278; 0.5028 0.7610 0.2277; 0.3436 0.6722 0.4749; 0.5172 0.9106 0.4774; 0.3209 0.4911 0.7196; 0.5168 0.7510 0.7198; 0.3414 0.6585 0.9721; 0.5034 0.8981 0.9708; 0.6686 0.9986 0.2294; 0.8327 0.2343 0.2306; 0.6676 0.1618 0.4736; 0.8323 0.4124 0.4763; 0.6714 0.9990 0.7194; 0.8305 0.2501 0.7170; 0.6789 0.1699 0.9763; 0.8195 0.4082 0.9698; 0.6554 0.4917 0.2292; 0.8432 0.7631 0.2282; 0.6717 0.6649 0.4754; 0.8360 0.9186 0.4765; 0.6837 0.5078 0.7191; 0.8340 0.7564 0.7186; 0.6612 0.6577 0.9715; 0.8496 0.9292 0.9710"}}, "run_times": ["one route's r²SCAN+rVV10 relaxations and elastic bands in our DFT code, with starts and steps from PET-MAD (96 atoms): 607 s on 8 vCPUs (AMD EPYC).", "a search for paths with PET-MAD, and its r²SCAN+rVV10 saddles in our DFT code, 2 runs (96 atoms): 1,753 to 4,390 s each on 16 vCPUs (AMD EPYC).", "r²SCAN+rVV10 single points in our DFT code, with a search for lower electronic states and Bader charges (96 atoms): 208 s on 16 vCPUs (AMD EPYC).", "the phases, bands and saddle relaxed again in r²SCAN, in our DFT code, with steps from PET-MAD (96 atoms): 440 s on 8 vCPUs (AMD EPYC).", "r²SCAN single points in our DFT code, with a search for lower electronic states (96 atoms): 116 s on 16 vCPUs (AMD EPYC).", "the phases, bands and saddle relaxed again in PBEsol, in our DFT code, with steps from PET-MAD (96 atoms): 337 s on 8 vCPUs (AMD EPYC).", "PBEsol single points in our DFT code, with a search for lower electronic states (96 atoms): 21 s on 16 vCPUs (AMD EPYC).", "the phases, bands and saddle relaxed again in LDA, in our DFT code, with steps from PET-MAD (96 atoms): 250 s on 8 vCPUs (AMD EPYC).", "LDA single points in our DFT code, with a search for lower electronic states (96 atoms): 23 s on 16 vCPUs (AMD EPYC).", "HSE06 single points in our DFT code, with a search for lower electronic states (96 atoms): 24 s on one H200.", "r²SCAN+rVV10 single points in our DFT code, with a search for lower electronic states and Berry phases (96 atoms): 270 s on 16 vCPUs (AMD EPYC).", "r²SCAN single points in our DFT code, with a search for lower electronic states and Berry phases (96 atoms): 176 s on 16 vCPUs (AMD EPYC).", "PBEsol single points in our DFT code, with a search for lower electronic states and Berry phases (96 atoms): 69 s on 16 vCPUs (AMD EPYC).", "LDA single points in our DFT code, with a search for lower electronic states and Berry phases (96 atoms): 51 s on 16 vCPUs (AMD EPYC)."]}